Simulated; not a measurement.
{"formula": "C18H20CuN2O10S2", "space_group": "P-1", "property": "orbital make-up of the electronic states", "method": {"name": "r²SCAN+rVV10, with Löwdin's projections of the states", "program": "our DFT code", "known_error": "In our tests on 61 crystals, our DFT code and VASP agreed within 0.05 eV on a centre and 1 point on a share nine times in ten, but another choice of orbitals often changes a share by 10 to 60% of itself, and typically moves a centre by 0.1 eV, or by 0.3 for an early metal's d and 0.7 for a metal's p."}, "notes": ["Our DFT code projects the states on free atoms' orbitals, made orthogonal by Löwdin's method, and our own script averages over energy, so counts and shares are approximate.", "A shell's centre is the mean energy of the middle 80% of its filled states, over all its element's atoms, and its marks are the means around their 10% and 90% points. Its count includes its share of the bonds, so a formally empty shell has one too.", "What a shell has below the lowest energy that is counted, as in the 2s bands of N, O and F, is left out, so its count can be short.", "Energies are from the valence-band top, and states are counted down to −12 eV. A shell may have gaps between its marks, so its centre is a mean and needn't be a level. Weight in a distant band can pull a mark far out, and the centre too.", "The shares of the highest filled and the lowest empty state are means over any states that are degenerate with them. Those within 0.3 eV can differ, since a flatter band nearby can outweigh that state.", "The rest of the states lies in shells that aren't named, such as most elements' outer s, or in no orbital, as between the atoms. Most metals' empty p shells aren't projected on, so their neighbours' counts and shares take in part of that weight.", "The remaining notes are on the crystal's structure and ground state.", "r²SCAN binds monovalent Cu in oxides too weakly against divalent Cu and the metal, by about 0.1 eV for each Cu atom in our test against measurement. So it makes Cu₂O unstable against CuO and Cu, though the real one is stable.", "Without a U, the gap in r²SCAN+rVV10 of a compound with moments on an open d shell can be several times too narrow.", "r²SCAN+rVV10 can choose the wrong magnetic order, or give one to a crystal that really has none."], "caution": "The crystal's structure or ground state is in some doubt; see the notes after the results.", "structure": {"cell": {"a": 6.712, "b": 7.114, "c": 11.715, "alpha": 104.28, "beta": 90.98, "gamma": 110.03}, "sites": [["N", "2i", 0.2641, 0.1545, 0.9462], ["H", "2i", 0.0286, 0.2128, 0.4201], ["H", "2i", 0.0813, 0.6588, 0.8087], ["H", "2i", 0.1315, 0.7742, 0.4601], ["H", "2i", 0.2276, 0.9862, 0.5926], ["H", "2i", 0.2041, 0.6265, 0.0098], ["H", "2i", 0.3538, 0.3506, 0.7119], ["H", "2i", 0.3943, 0.2991, 0.3785], ["H", "2i", 0.4209, 0.0571, 0.376], ["H", "2i", 0.4827, 0.1753, 0.0793], ["H", "2i", 0.4949, 0.2656, 0.5121], ["Cu", "1a", 0, 0, 0], ["C", "2i", 0.0052, 0.8741, 0.2012], ["C", "2i", 0.1335, 0.8218, 0.5561], ["C", "2i", 0.2269, 0.2018, 0.8459], ["C", "2i", 0.2211, 0.5053, 0.2144], ["C", "2i", 0.3641, 0.6743, 0.0526], ["C", "2i", 0.3905, 0.3123, 0.7917], ["C", "2i", 0.4006, 0.625, 0.1569], ["C", "2i", 0.4634, 0.2149, 0.9971], ["C", "2i", 0.4871, 0.2246, 0.4156], ["O", "2i", 0.0572, 0.8314, 0.2897], ["O", "2i", 0.0414, 0.4087, 0.1437], ["O", "2i", 0.1344, 0.9816, 0.1412], ["O", "2i", 0.2648, 0.7623, 0.7543], ["O", "2i", 0.2449, 0.499, 0.3167], ["S", "2i", 0.2467, 0.6728, 0.6198]], "relaxed_in": "r²SCAN+rVV10", "starting_structure": "a measured one from the Crystallography Open Database"}, "values": {"filled_shells": {"N 2p": {"electrons_per_atom": 3.3, "centre_eV": -5.3, "lower_mark_eV": -8.7, "upper_mark_eV": -2.5}, "H 1s": {"electrons_per_atom": 0.6, "centre_eV": -5.95, "lower_mark_eV": -9.6, "upper_mark_eV": -3.8}, "Cu 3d": {"electrons_per_atom": 9.2, "centre_eV": -2.42, "lower_mark_eV": -4.7, "upper_mark_eV": -1.1}, "C 2p": {"electrons_per_atom": 2.5, "centre_eV": -5.53, "lower_mark_eV": -8.8, "upper_mark_eV": -2.2}, "O 2p": {"electrons_per_atom": 4.7, "centre_eV": -3.85, "lower_mark_eV": -7.8, "upper_mark_eV": -1.2}, "S 3p": {"electrons_per_atom": 2.7, "centre_eV": -4.77, "lower_mark_eV": -6.9, "upper_mark_eV": -0.8}}, "shares_within_0.3_eV_of_the_valence_band_top_percent": {"O 2p": 40, "Cu 3d": 31, "N 2p": 16, "C 2p": 4, "H 1s": 1, "the rest": 8}, "shares_within_0.3_eV_of_the_conduction_band_bottom_percent": {"C 2p": 42, "Cu 3d": 18, "O 2p": 17, "N 2p": 17, "the rest": 6}, "shares_of_the_highest_filled_state_percent": {"O 2p": 40, "Cu 3d": 31, "N 2p": 16, "C 2p": 4, "H 1s": 1, "the rest": 8}, "shares_of_the_lowest_empty_state_percent": {"Cu 3d": 57, "O 2p": 21, "N 2p": 11, "C 2p": 3, "H 1s": 1, "the rest": 8}, "other_spins_edge_below_the_valence_band_top_eV": 0.7, "other_spins_edge_above_the_conduction_band_bottom_eV": 0.15, "top_and_bottom_have_opposite_spins": true}, "ground_state": {"method": "r²SCAN+rVV10", "program": "our DFT code", "energy_above_hull_meV_per_atom": 219, "magnetic_order": "ferromagnetic", "kind_of_order_is_decided_in_this_method": false}, "notes_on_the_results": {"notes": ["The remaining notes are on the crystal's structure and ground state.", "Its volume ends 8% smaller than in the measured structure from which it began. The calculation leaves out thermal and zero-point expansion.", "The magnetic order is undecided, since the lowest states are too close to rank with confidence."]}, "run_times": {"this_property": ["Our DFT code, r²SCAN+rVV10 single point with density of states (53 atoms, 48 k-points, 405-point k-mesh for the density of states, spin-polarised): 4.8 min on 16 vCPUs (AMD EPYC)."]}}